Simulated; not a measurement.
{"formula": "Ca2Ir4Ge3As", "space_group": "P-4m2", "property": "Mössbauer parameters", "of": {"nucleus": "193Ir"}, "method": {"name": "r²SCAN", "program": "dft", "known_error": "These runs use's own PAW data, which differ from the ground state's."}, "notes": ["Spin–orbit coupling is left out, which can move the gradients at and beside Ir. In our tests it moved some heavy elements' by next to nothing, and Bi's in Bi₂Se₃ by over half.", "Where the asymmetry is near 1, the signs and Vzz's axis say little."], "values": {"sites": {"Ir1": {"isomer_shift_mm_per_s": -0.51, "quadrupole_splitting_mm_per_s": 1.97, "Vzz_1e21_V_per_m2": 12.8, "asymmetry": 0, "Vzz_axis": "along c"}, "Ir2": {"isomer_shift_mm_per_s": -0.51, "quadrupole_splitting_mm_per_s": 2.06, "Vzz_1e21_V_per_m2": 13.3, "asymmetry": 0, "Vzz_axis": "along c"}, "Ir3": {"isomer_shift_mm_per_s": 0.72, "quadrupole_splitting_mm_per_s": 2.2, "Vzz_1e21_V_per_m2": 12.4, "asymmetry": 0.99}}, "mean_isomer_shift_mm_per_s": 0.1}, "structure": {"cell": {"a": 4.253, "c": 9.962}, "sites": [["Ca", "2g", 0, 0.5, 0.2512], ["Ir", "1a", 0, 0, 0], ["Ir", "1b", 0.5, 0.5, 0], ["Ir", "2g", 0, 0.5, 0.6241], ["Ge", "1c", 0.5, 0.5, 0.5], ["Ge", "2g", 0, 0.5, 0.8704], ["As", "1d", 0, 0, 0.5]], "relaxed_in": "r²SCAN", "starting_structure": "a calculated one from the Alexandria database"}, "ground_state": {"method": "r²SCAN", "program": "dft", "energy_above_hull_meV_per_atom": 49, "magnetic_order": "none"}, "notes_on_the_results": {"notes": ["The parameters are for atoms at rest. Velocities are for the γ ray of 73 keV. The splitting has the sign of eQVzz, for the ground level's tabulated quadrupole moment Q of +751 mb (Stone, IAEA, INDC(NDS)-0833, 2021). A site's number counts its element's sites in the structure's order.", "At Ir3 the asymmetry is so near 1 that the quadrupole splitting and Vzz have no sign.", "By Löwdin's projections in the DFT code, Ir1's d orbitals hold 8.14 electrons, and dxy + dx²−y² − (dxz + dyz)/2 − dz² is −0.27, with z along the axis of Vzz; Ir2's d orbitals hold 8.14 electrons, and dxy + dx²−y² − (dxz + dyz)/2 − dz² is −0.26, with z along the axis of Vzz; Ir3's d orbitals hold 8.16 electrons, and dxy + dx²−y² − (dxz + dyz)/2 − dz² is −0.08, with z along the axis of Vzz. These counts move charge from anions to cations, so they compare only between sites with like neighbours, and to about 0.03 electron. A positive imbalance makes Vzz more positive, but uneven p orbitals, which aren't counted, often outweigh it.", "The isomer shift is against Ir metal, from the density at the nucleus by a straight line that is fitted to the measured shifts of 7 sites. So few sites make the known error itself unsure, and five of them are complex ions, which we calculated in salts of our own choice."]}, "run_times": {"this_property": ["r²SCAN single point with electric field gradients (10 atoms, 2,250 k-points): 3.3 min on 4 vCPUs (Intel Xeon).", "r²SCAN single point with electric field gradients on a coarser k-mesh as a check (10 atoms, 1,024 k-points): 2.2 min on 4 vCPUs (Intel Xeon).", "r²SCAN single point (10 atoms, 486 k-points): 36 s on 4 vCPUs (AMD EPYC).", "Together these used 24 vCPU-minutes."]}}